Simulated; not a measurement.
{"formula": "Ca2MoN3", "space_group": "C2/c", "property": "band gap", "method": {"name": "HSE06, without phonons or spin–orbit coupling", "program": "dft", "known_error": "In our tests HSE06 closed several narrow gaps, of up to 0.3 eV, and an optical one of 0.75 eV. A zero can also be false where the real crystal has a lower symmetry."}, "notes": ["The calculation keeps the crystal's symmetry, so it could miss a gap that needs orbitals or charges to order, or atoms to pair."], "structure": {"cell": {"a": 5.478, "b": 10.682, "c": 11.964, "beta": 96.09}, "sites": [["Ca", "8f", 0.226, 0.2042, 0.3578], ["Ca", "8f", 0.2341, 0.1139, 0.9243], ["Mo", "8f", 0.2183, 0.497, 0.8336], ["N", "4e", 0, 0.0051, 0.25], ["N", "4e", 0, 0.3741, 0.25], ["N", "8f", 0.1752, 0.3307, 0.8757], ["N", "8f", 0.2386, 0.0894, 0.5364]], "relaxed_in": "r²SCAN", "starting_structure": "a calculated one from the Materials Project"}, "values": {"band_gap_eV": 0.0}, "ground_state": {"method": "r²SCAN", "program": "dft", "energy_above_hull_meV_per_atom": 103, "band_gap_eV": 0.0, "magnetic_order": "none"}, "notes_on_the_results": {"notes": ["The bands touch, cross or nearly do, so any gap is under 0.05 eV.", "The band edges aren't followed once the gap has closed, so how far the bands overlap or have crossed is unknown.", "The remaining notes are on the crystal's structure and ground state.", "Another structure of this formula, one built by analogy with a form of Ca₂CrN₃, in space group P-1, lies 35 meV per atom below the crystal."]}, "run_times": {"this_property": ["HSE06 single point with band energies (24 atoms, 48 k-points, bands at 12 k-points): 70 s on 16 vCPUs (AMD EPYC).", "HSE06 single point (24 atoms, 48 k-points): 38 s on 16 vCPUs (AMD EPYC).", "Together these used 29 vCPU-minutes."]}}